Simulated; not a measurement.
{"formula": "NaAgAs2O6", "space_group": "C2/c", "property": "Bader charges", "method": {"name": "r²SCAN, with Bader's analysis of the density", "program": "our DFT code", "known_error": "In our tests on over 100 crystals, our DFT code's and VASP's mean charges of an element differed by 0.01 e in the median, and by about 0.3 e at most, in perchlorates, where our DFT code's match a calculation with all the electrons."}, "notes": ["A Bader charge is not an oxidation state: in a salt it's usually smaller, and in an alloy it also counts how the atoms share the space.", "Our own script averages the atoms' charges, and gives any maximum of the density on a bond between two like atoms of a non-metal or metalloid to those atoms.", "The remaining notes are on the crystal's structure and ground state.", "r²SCAN puts Cu's and Ag's filled d levels too high, so such a compound's gap is typically 0.8 to 1.5 eV too narrow, and can close."], "values": {"mean_charges_e": {"Na": 0.9, "Ag": 0.73, "As": 2.79, "O": -1.2}, "mean_basin_volumes_Å3": {"Na": 7.8, "Ag": 19.6, "As": 8.2, "O": 15.5}}, "structure": {"cell": {"a": 10.705, "b": 9.994, "c": 5.275, "beta": 104}, "sites": [["Na", "4e", 0, 0.1008, 0.25], ["Ag", "4e", 0, 0.7202, 0.25], ["As", "8f", 0.2139, 0.4101, 0.2528], ["O", "8f", 0.1286, 0.0808, 0.6677], ["O", "8f", 0.1388, 0.2685, 0.1598], ["O", "8f", 0.1475, 0.4692, 0.5089]], "relaxed_in": "r²SCAN", "starting_structure": "a calculated one from the Alexandria database"}, "ground_state": {"method": "r²SCAN", "program": "our DFT code", "energy_above_hull_meV_per_atom": 18, "magnetic_order": "none"}, "run_times": {"this_property": ["Our DFT code, r²SCAN single point with Bader charges (20 atoms, 144 k-points): 16 s on 16 vCPUs (Intel Xeon)."]}}